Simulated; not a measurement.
{"formula": "ZnTi(SO4)3", "space_group": "R3c", "property": "Seebeck coefficient against doping and temperature", "of": {"carriers": "electrons"}, "method": {"name": "Boltzmann equation at a constant relaxation time, on HSE06's bands with spin–orbit coupling, as our own script fitted them to its levels and r²SCAN's", "program": "The DFT code and BoltzTraP2 26.3.1", "known_error": "In our only tests with gaps over 1 eV in r²SCAN, on three oxides and TiCoSb, whose gaps reach 2.2 eV, it fell short of all 14 measured coefficients, typically by a third."}, "notes": ["BoltzTraP2 interpolated the bands from 30 k-points that symmetry leaves distinct, and misses further points near the edges by about 2 meV.", "Each mass is that of one parabolic band with as many electrons and the same conductivity or Seebeck coefficient.", "The values without an axis are for grains of all orientations side by side.", "While one sign of carrier conducts, the coefficient depends on how the relaxation time changes with energy, and not on its length. The second set of values has scattering in proportion to the density of states, which in doped crystals missed measurements by more, nearly always falling short, and sometimes had the wrong sign.", "Doping only moves the Fermi level in the static crystal's bands, which is crude at 10²¹ per cm³. Phonon drag and polarons are left out, and whether the crystal can be so doped or so heated isn't calculated.", "The remaining notes are on the crystal's structure and ground state.", "The gap in r²SCAN is typically 20 to 30% too narrow, by our tests."], "caution": "Some of these results are doubtful; see the notes after them.", "values": {"net_doping_per_cm3": [1e+18, 1e+19, 1e+20, 1e+21], "seebeck_coefficient_microvolt_per_K": {"300 K": [-728, -530, -331, -133], "600 K": [-777, -579, -380, -180], "900 K": [-806, -608, -409, -209]}, "seebeck_coefficient_with_scattering_by_density_of_states_microvolt_per_K": {"300 K": [-691, -493, -296, -105], "600 K": [-755, -557, -358, -159], "900 K": [-789, -591, -392, -192]}, "seebeck_coefficient_by_axis_microvolt_per_K": {"a": {"300 K": [-726, -527, -329, -130], "600 K": [-775, -577, -378, -178], "900 K": [-805, -606, -408, -207]}, "c": {"300 K": [-733, -534, -336, -137], "600 K": [-780, -582, -383, -183], "900 K": [-809, -611, -412, -212]}}, "conductivity_over_relaxation_time_1e18_per_ohm_m_s": {"300 K": [0.006, 0.06, 0.59, 4.9], "600 K": [0.0031, 0.031, 0.31, 2.7], "900 K": [0.0019, 0.019, 0.19, 1.7]}, "conductivity_over_relaxation_time_by_axis_1e18_per_ohm_m_s": {"a": {"300 K": [0.0058, 0.058, 0.57, 4.7], "600 K": [0.003, 0.03, 0.29, 2.6], "900 K": [0.0018, 0.018, 0.18, 1.6]}, "c": {"300 K": [0.0064, 0.064, 0.63, 5.4], "600 K": [0.0035, 0.035, 0.34, 3.0], "900 K": [0.0021, 0.021, 0.21, 1.9]}}, "fermi_level_above_the_conduction_band_bottom_eV": {"300 K": [-0.17, -0.11, -0.05, 0.02], "600 K": [-0.4, -0.28, -0.16, -0.03], "900 K": [-0.64, -0.46, -0.28, -0.1]}, "conductivity_mass_in_electron_masses": {"300 K": [4.7, 4.7, 4.8, 5.7], "600 K": [9.0, 9.0, 9.1, 10], "900 K": [15, 15, 15, 16]}, "seebeck_mass_in_electron_masses": {"300 K": [6.2, 6.2, 6.1, 5.1], "600 K": [4.5, 4.5, 4.5, 4.0], "900 K": [3.8, 3.8, 3.7, 3.5]}, "highest_power_factor_over_relaxation_time_1e10_W_per_m_K2_s": {"300 K": 10, "600 K": 8.9, "900 K": 7.5}, "doping_at_that_power_factor_per_cm3": {"300 K": 5e+20, "600 K": 8e+20, "900 K": 1e+21}, "seebeck_coefficient_at_that_power_factor_microvolt_per_K": {"300 K": -189, "600 K": -200, "900 K": -209}, "gap_of_these_bands_eV": 4.09}, "structure": {"cell": {"a": 8.233, "c": 23.544}, "sites": [["Zn", "6a", 0, 0, 0.0058], ["Ti", "6a", 0, 0, 0.2018], ["S", "18b", -0.0035, 0.2861, 0.1033], ["O", "18b", 0.0785, 0.2272, 0.0591], ["O", "18b", 0.0653, 0.2146, 0.7492], ["O", "18b", 0.1208, 0.4772, 0.1209], ["O", "18b", 0.1785, 0.4498, 0.8199]], "relaxed_in": "r²SCAN", "starting_structure": "a calculated one from the Materials Project"}, "ground_state": {"method": "r²SCAN", "program": "dft", "energy_above_hull_meV_per_atom": 0, "magnetic_order": "none"}, "notes_on_the_results": {"notes": ["The bands are r²SCAN's, corrected by a fit to HSE06's own levels at 18 k-points. Near the edges the fit misses a point that is left out of it by about 3 meV, on average.", "The bands have a gap of 4.09 eV, against a gap of 2.86 eV in r²SCAN with spin–orbit coupling.", "Within 0.3 eV of their bottom, the conduction bands have minima at the zone-boundary point k = (0, 0.5, 1) (3 valleys), at Γ (one valley, 0.03 eV higher), at Γ (one valley, 0.07 eV higher), at the zone-boundary point k = (0.5, 0, 0.5) (one valley, 0.20 eV higher) and further off at other points. Here k is in the reciprocal axes of the conventional cell. Valleys with a barrier of under 15 meV between them count as one.", "The highest power factor is sought among the dopings of 10¹⁷ to 10²¹ per cm³ that give the coefficient the carriers' own sign, and leave the Fermi level within 0.5 eV of the gap. At 900 K it is still rising at one of those limits.", "The remaining notes are on the crystal's structure and ground state.", "The crystal's relaxation moved far from the starting structure."]}, "run_times": {"this_property": ["r²SCAN+SOC single point with band energies, 4 runs (34 atoms, 25 k-points): from 20 s (bands at 4 k-points) to 96 s (bands at 36 k-points) on 16 vCPUs (Intel Xeon), summing to 3.8 min.", "Gaussian-process model of a hybrid's correction to the bands, 3 runs: 1 s each on 4 vCPUs (AMD EPYC), summing to 3 s.", "HSE06+SOC single point with band energies, 2 runs (34 atoms, 2×2×2 k-mesh, bands at 7 k-points, light settings): 6.9 to 7.6 min each on 32 vCPUs (Intel Xeon).", "BoltzTraP2, band interpolation and Boltzmann transport (34 atoms, 48 bands, 30 irreducible k-points): 9 s on 4 vCPUs (AMD EPYC).", "BoltzTraP2, band interpolation and search for valleys (34 atoms, 48 bands, 30 irreducible k-points): 3 s on 4 vCPUs (AMD EPYC).", "Together these used 8.8 vCPU-hours."]}}